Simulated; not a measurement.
{"material": "amorphous Pr₁O₁.₂₉N₀.₁₄ on 4H-SiC", "family": "amorphous insulators on GaN and silicon carbide", "design": {"channel": "4H-SiC", "host": "Pr", "guest": null, "share": 0.2, "nitrogen": 0.1}, "what": "one periodic stack of amorphous Pr₁O₁.₂₉N₀.₁₄ and 4H-SiC(0001), with two interfaces", "formula": "Pr36C120H24N6O57Si120", "method": "Quenched from the melt with the learned potential PET-MAD, and partly relaxed in r²SCAN (our DFT code) with the channel's inner planes held. The barriers use this stack's line-up, HSE06 edges for the channel, and dielectric-dependent PBE0 edges for the vibrating glass. The channel is two mirrored halves, whose backs are capped with hydrogen and face each other across a gap.", "check_against_measurements": {"summary": "Barriers for holes were compared with 18 photoemission values from three groups, mostly of simple oxides on GaN. A change of insulator within one group's values was 0.63 eV off, against 1.03 eV for predicting no change, but among the metal oxides alone it was hardly better than predicting no change. Barriers for electrons failed the same check (1.6 eV off, no better than no change), and oxynitrides, the interface's own dipole and the other properties are unchecked.", "properties": {"barrier for holes": {"bar": "missed, with an error in a change of 0.63 eV, where 0.5 was allowed and predicting no change gives 1.03", "least_change_taken_as_resolved": "0.65 eV"}}, "failed": {"barrier for electrons": "an error in a change of 1.63 eV, against a bar of 0.50 and 1.60 for predicting no change"}}, "known_limit": "Against 12 measured cases on GaN and SiC, ten of this method's conduction edges were within about 0.8 eV, as often high as low. MgO's was about 3 eV too low, and that of an oxide of Al and Ti 1.5 eV too high. So a change in the barrier for electrons between insulators was no better than predicting none. Where our DFT code holds a lanthanide's 4f shell in the core, it uses pslibrary's PAW files with an added f projector. That projector was set by agreement with VASP, so a repeat in VASP isn't wholly independent.", "caveats": ["The learned potential treated Pr as La. DFT has Pr with its 4f shell in the core, so the edges leave out any 4f levels.", "By our own rule, a cell is partly crystallised if its cations' strongest Bragg peak is over half a perfect crystal's. Glassy ones have 0.15 to 0.4 of it, and some lie between.", "The hybrid's gaps of these glasses can miss those of real films by about 2 eV either way. Silica's is 9.9 eV against a measured 8.9 (Afanas'ev and Stesmans, 2000), and MgO's barriers on GaN are 2.3 eV for holes and 0.1 for electrons, against a measured 1.2 and 2.8 (Supardan and colleagues, 2019)."], "quench_ps": 13.8, "partly_crystallised": false, "strongest_bragg_peak_of_the_cations": 0.441, "barriers_ev": {"electrons": -0.778, "holes": 1.316}, "r2scan_gap_at_one_k_point_ev": 1.07, "largest_force_left_ev_angstrom": 0.514, "structure_from_learned_potential": {"lattice_angstrom": [[9.228, 5.328, 0.0], [-9.228, 5.328, 0.0], [0.0, 0.0, 47.559]], "sites_fractional": [["Si", 0.996, 0.5047, 0.5771], ["Si", 0.1624, 0.8336, 0.5749], ["Si", 0.0119, 0.0089, 0.5765], ["Si", 0.1691, 0.3389, 0.5771], ["Si", 0.3291, 0.6691, 0.5757], ["Si", 0.3392, 0.1637, 0.5759], ["Si", 0.501, 0.4948, 0.5798], ["Si", 0.6612, 0.8311, 0.5764], ["Si", 0.4974, 0.9971, 0.5764], ["Si", 0.6655, 0.33, 0.5766], ["Si", 0.8354, 0.6814, 0.5762], ["Si", 0.8363, 0.1655, 0.5781], ["C", 0.1626, 0.6662, 0.5625], ["C", 0.333, 0.9972, 0.5621], ["C", 0.174, 0.1741, 0.5632], ["C", 0.3361, 0.5029, 0.5644], ["C", 0.498, 0.8332, 0.5626], ["C", 0.5017, 0.3325, 0.5632], ["C", 0.6625, 0.6657, 0.5637], ["C", 0.8356, 0.9992, 0.5645], ["C", 0.6684, 0.1643, 0.5638], ["C", 0.8303, 0.505, 0.5642], ["C", 0.0016, 0.84, 0.5618], ["C", 0.9993, 0.3357, 0.5644], ["Si", 0.1657, 0.6661, 0.5231], ["Si", 0.3335, 0.9996, 0.523], ["Si", 0.1681, 0.1682, 0.5235], ["Si", 0.3342, 0.5003, 0.5241], ["Si", 0.4996, 0.8332, 0.5232], ["Si", 0.5003, 0.3337, 0.5237], ["Si", 0.6653, 0.6659, 0.5238], ["Si", 0.8337, 0.9998, 0.524], ["Si", 0.6671, 0.1661, 0.5238], ["Si", 0.8326, 0.5011, 0.5239], ["Si", 1.0, 0.8346, 0.5228], ["Si", 0.9997, 0.3337, 0.524], ["C", 0.1667, 0.5, 0.5102], ["C", 0.3333, 0.8333, 0.5102], ["C", 0.1667, 1.0, 0.5102], ["C", 0.3333, 0.3333, 0.5102], ["C", 0.5, 0.6667, 0.5102], ["C", 0.5, 0.1667, 0.5102], ["C", 0.6667, 0.5, 0.5102], ["C", 0.8333, 0.8333, 0.5102], ["C", 0.6667, 1.0, 0.5102], ["C", 0.8333, 0.3333, 0.5102], ["C", 0.0, 0.6667, 0.5102], ["C", 0.0, 0.1667, 0.5102], ["Si", 0.1667, 0.5, 0.4703], ["Si", 0.3333, 0.8333, 0.4703], ["Si", 0.1667, 1.0, 0.4703], ["Si", 0.3333, 0.3333, 0.4703], ["Si", 0.5, 0.6667, 0.4703], ["Si", 0.5, 0.1667, 0.4703], ["Si", 0.6667, 0.5, 0.4703], ["Si", 0.8333, 0.8333, 0.4703], ["Si", 0.6667, 1.0, 0.4703], ["Si", 0.8333, 0.3333, 0.4703], ["Si", 0.0, 0.6667, 0.4703], ["Si", 0.0, 0.1667, 0.4703], ["C", 0.1667, 0.6667, 0.4571], ["C", 0.3333, 0.0, 0.4571], ["C", 0.1667, 0.1667, 0.4571], ["C", 0.3333, 0.5, 0.4571], ["C", 0.5, 0.8333, 0.4571], ["C", 0.5, 0.3333, 0.4571], ["C", 0.6667, 0.6667, 0.4571], ["C", 0.8333, 0.0, 0.4571], ["C", 0.6667, 0.1667, 0.4571], ["C", 0.8333, 0.5, 0.4571], ["C", 0.0, 0.8333, 0.4571], ["C", 0.0, 0.3333, 0.4571], ["Si", 0.1667, 0.6667, 0.4174], ["Si", 0.3333, 0.0, 0.4174], ["Si", 0.1667, 0.1667, 0.4174], ["Si", 0.3333, 0.5, 0.4174], ["Si", 0.5, 0.8333, 0.4174], ["Si", 0.5, 0.3333, 0.4174], ["Si", 0.6667, 0.6667, 0.4174], ["Si", 0.8333, 0.0, 0.4174], ["Si", 0.6667, 0.1667, 0.4174], ["Si", 0.8333, 0.5, 0.4174], ["Si", 0.0, 0.8333, 0.4174], ["Si", 0.0, 0.3333, 0.4174], ["C", 1.0, 0.5, 0.4043], ["C", 0.1667, 0.8333, 0.4043], ["C", 0.0, 0.0, 0.4043], ["C", 0.1667, 0.3333, 0.4043], ["C", 0.3333, 0.6667, 0.4043], ["C", 0.3333, 0.1667, 0.4043], ["C", 0.5, 0.5, 0.4043], ["C", 0.6667, 0.8333, 0.4043], ["C", 0.5, 1.0, 0.4043], ["C", 0.6667, 0.3333, 0.4043], ["C", 0.8333, 0.6667, 0.4043], ["C", 0.8333, 0.1667, 0.4043], ["Si", 1.0, 0.5, 0.3645], ["Si", 0.1667, 0.8333, 0.3645], ["Si", 0.0, 0.0, 0.3645], ["Si", 0.1667, 0.3333, 0.3645], ["Si", 0.3333, 0.6667, 0.3645], ["Si", 0.3333, 0.1667, 0.3645], ["Si", 0.5, 0.5, 0.3645], ["Si", 0.6667, 0.8333, 0.3645], ["Si", 0.5, 1.0, 0.3645], ["Si", 0.6667, 0.3333, 0.3645], ["Si", 0.8333, 0.6667, 0.3645], ["Si", 0.8333, 0.1667, 0.3645], ["C", 0.1667, 0.6667, 0.3512], ["C", 0.3333, 0.0, 0.3512], ["C", 0.1667, 0.1667, 0.3512], ["C", 0.3333, 0.5, 0.3512], ["C", 0.5, 0.8333, 0.3512], ["C", 0.5, 0.3333, 0.3512], ["C", 0.6667, 0.6667, 0.3512], ["C", 0.8333, 0.0, 0.3512], ["C", 0.6667, 0.1667, 0.3512], ["C", 0.8333, 0.5, 0.3512], ["C", 0.0, 0.8333, 0.3512], ["C", 0.0, 0.3333, 0.3512], ["H", 0.1667, 0.6667, 0.3287], ["H", 0.3333, 0.0, 0.3287], ["H", 0.1667, 0.1667, 0.3287], ["H", 0.3333, 0.5, 0.3287], ["H", 0.5, 0.8333, 0.3287], ["H", 0.5, 0.3333, 0.3287], ["H", 0.6667, 0.6667, 0.3287], ["H", 0.8333, 0.0, 0.3287], ["H", 0.6667, 0.1667, 0.3287], ["H", 0.8333, 0.5, 0.3287], ["H", 0.0, 0.8333, 0.3287], ["H", 0.0, 0.3333, 0.3287], ["Si", 0.9998, 0.4996, 0.9979], ["Si", 0.1697, 0.8371, 0.9991], ["Si", 0.005, 0.0016, 0.0016], ["Si", 0.1651, 0.3336, 0.0054], ["Si", 0.3319, 0.6677, 0.9981], ["Si", 0.3336, 0.1786, 0.0008], ["Si", 0.4982, 0.5023, 0.0002], ["Si", 0.6721, 0.8343, 0.9994], ["Si", 0.5016, 0.0031, 0.9979], ["Si", 0.6627, 0.3362, 0.9964], ["Si", 0.8393, 0.6704, 0.998], ["Si", 0.8353, 0.1632, 0.9993], ["C", 0.1666, 0.6674, 0.0121], ["C", 0.3356, 0.0064, 0.0121], ["C", 0.1667, 0.1691, 0.0156], ["C", 0.3327, 0.5037, 0.0139], ["C", 0.501, 0.8341, 0.0116], ["C", 0.5015, 0.3384, 0.0136], ["C", 0.6695, 0.6672, 0.0126], ["C", 0.8355, 0.9996, 0.0138], ["C", 0.6683, 0.1689, 0.0115], ["C", 0.8339, 0.5006, 0.0115], ["C", 0.0029, 0.8336, 0.0135], ["C", 0.9974, 0.334, 0.0134], ["Si", 0.1664, 0.6668, 0.0522], ["Si", 0.3341, 0.0012, 0.0522], ["Si", 0.1668, 0.1669, 0.0543], ["Si", 0.3333, 0.5009, 0.0534], ["Si", 0.5001, 0.8336, 0.052], ["Si", 0.5012, 0.3344, 0.0528], ["Si", 0.6677, 0.6667, 0.0524], ["Si", 0.8331, 0.9996, 0.053], ["Si", 0.6667, 0.1671, 0.0518], ["Si", 0.8333, 0.5, 0.0517], ["Si", 0.0002, 0.8324, 0.0528], ["Si", 0.999, 0.3336, 0.0532], ["C", 0.1667, 0.5, 0.0661], ["C", 0.3333, 0.8333, 0.0661], ["C", 0.1667, 1.0, 0.0661], ["C", 0.3333, 0.3333, 0.0661], ["C", 0.5, 0.6667, 0.0661], ["C", 0.5, 0.1667, 0.0661], ["C", 0.6667, 0.5, 0.0661], ["C", 0.8333, 0.8333, 0.0661], ["C", 0.6667, 1.0, 0.0661], ["C", 0.8333, 0.3333, 0.0661], ["C", 0.0, 0.6667, 0.0661], ["C", 0.0, 0.1667, 0.0661], ["Si", 0.1667, 0.5, 0.1059], ["Si", 0.3333, 0.8333, 0.1059], ["Si", 0.1667, 1.0, 0.1059], ["Si", 0.3333, 0.3333, 0.1059], ["Si", 0.5, 0.6667, 0.1059], ["Si", 0.5, 0.1667, 0.1059], ["Si", 0.6667, 0.5, 0.1059], ["Si", 0.8333, 0.8333, 0.1059], ["Si", 0.6667, 1.0, 0.1059], ["Si", 0.8333, 0.3333, 0.1059], ["Si", 0.0, 0.6667, 0.1059], ["Si", 0.0, 0.1667, 0.1059], ["C", 0.1667, 0.6667, 0.1191], ["C", 0.3333, 0.0, 0.1191], ["C", 0.1667, 0.1667, 0.1191], ["C", 0.3333, 0.5, 0.1191], ["C", 0.5, 0.8333, 0.1191], ["C", 0.5, 0.3333, 0.1191], ["C", 0.6667, 0.6667, 0.1191], ["C", 0.8333, 0.0, 0.1191], ["C", 0.6667, 0.1667, 0.1191], ["C", 0.8333, 0.5, 0.1191], ["C", 0.0, 0.8333, 0.1191], ["C", 0.0, 0.3333, 0.1191], ["Si", 0.1667, 0.6667, 0.1588], ["Si", 0.3333, 0.0, 0.1588], ["Si", 0.1667, 0.1667, 0.1588], ["Si", 0.3333, 0.5, 0.1588], ["Si", 0.5, 0.8333, 0.1588], ["Si", 0.5, 0.3333, 0.1588], ["Si", 0.6667, 0.6667, 0.1588], ["Si", 0.8333, 0.0, 0.1588], ["Si", 0.6667, 0.1667, 0.1588], ["Si", 0.8333, 0.5, 0.1588], ["Si", 0.0, 0.8333, 0.1588], ["Si", 0.0, 0.3333, 0.1588], ["C", 1.0, 0.5, 0.1719], ["C", 0.1667, 0.8333, 0.1719], ["C", 0.0, 0.0, 0.1719], ["C", 0.1667, 0.3333, 0.1719], ["C", 0.3333, 0.6667, 0.1719], ["C", 0.3333, 0.1667, 0.1719], ["C", 0.5, 0.5, 0.1719], ["C", 0.6667, 0.8333, 0.1719], ["C", 0.5, 1.0, 0.1719], ["C", 0.6667, 0.3333, 0.1719], ["C", 0.8333, 0.6667, 0.1719], ["C", 0.8333, 0.1667, 0.1719], ["Si", 1.0, 0.5, 0.2118], ["Si", 0.1667, 0.8333, 0.2118], ["Si", 0.0, 0.0, 0.2118], ["Si", 0.1667, 0.3333, 0.2118], ["Si", 0.3333, 0.6667, 0.2118], ["Si", 0.3333, 0.1667, 0.2118], ["Si", 0.5, 0.5, 0.2118], ["Si", 0.6667, 0.8333, 0.2118], ["Si", 0.5, 1.0, 0.2118], ["Si", 0.6667, 0.3333, 0.2118], ["Si", 0.8333, 0.6667, 0.2118], ["Si", 0.8333, 0.1667, 0.2118], ["C", 0.1667, 0.6667, 0.225], ["C", 0.3333, 0.0, 0.225], ["C", 0.1667, 0.1667, 0.225], ["C", 0.3333, 0.5, 0.225], ["C", 0.5, 0.8333, 0.225], ["C", 0.5, 0.3333, 0.225], ["C", 0.6667, 0.6667, 0.225], ["C", 0.8333, 0.0, 0.225], ["C", 0.6667, 0.1667, 0.225], ["C", 0.8333, 0.5, 0.225], ["C", 0.0, 0.8333, 0.225], ["C", 0.0, 0.3333, 0.225], ["H", 0.1667, 0.6667, 0.2475], ["H", 0.3333, 0.0, 0.2475], ["H", 0.1667, 0.1667, 0.2475], ["H", 0.3333, 0.5, 0.2475], ["H", 0.5, 0.8333, 0.2475], ["H", 0.5, 0.3333, 0.2475], ["H", 0.6667, 0.6667, 0.2475], ["H", 0.8333, 0.0, 0.2475], ["H", 0.6667, 0.1667, 0.2475], ["H", 0.8333, 0.5, 0.2475], ["H", 0.0, 0.8333, 0.2475], ["H", 0.0, 0.3333, 0.2475], ["O", 0.8439, 0.7184, 0.6101], ["Pr", 0.8473, 0.9337, 0.6385], ["O", 0.1759, 0.7476, 0.7872], ["O", 0.1797, 0.8413, 0.9648], ["O", 0.7109, 0.7009, 0.7828], ["O", 0.4054, 0.1549, 0.8877], ["N", 0.8993, 0.9736, 0.7324], ["Pr", 0.5216, 0.8319, 0.9322], ["O", 0.7469, 0.0194, 0.8309], ["Pr", 0.805, 0.4043, 0.7111], ["N", 0.6486, 0.3394, 0.9609], ["O", 0.9838, 0.5118, 0.6116], ["O", 0.0714, 0.7105, 0.8731], ["O", 0.8525, 0.1592, 0.9655], ["Pr", 0.6488, 0.547, 0.9335], ["Pr", 0.9698, 0.8023, 0.7139], ["O", 0.5882, 0.9205, 0.7651], ["Pr", 0.5473, 0.0605, 0.8718], ["N", 0.504, 0.0034, 0.6848], ["O", 0.1699, 0.3462, 0.6121], ["Pr", 0.8083, 0.9741, 0.779], ["O", 0.0974, 0.9227, 0.9126], ["O", 0.3209, 0.2044, 0.9674], ["Pr", 0.0519, 0.1914, 0.7095], ["Pr", 0.0394, 0.5053, 0.772], ["O", 0.7829, 0.5948, 0.6908], ["Pr", 0.7936, 0.2906, 0.9346], ["Pr", 0.8996, 0.9768, 0.9317], ["O", 0.9465, 0.2309, 0.7816], ["O", 0.3379, 0.4225, 0.6777], ["O", 0.8279, 0.5148, 0.9103], ["Pr", 0.8392, 0.5421, 0.8609], ["O", 0.4236, 0.4226, 0.8051], ["N", 0.8197, 0.3699, 0.6648], ["Pr", 0.6554, 0.9176, 0.7082], ["O", 0.9183, 0.613, 0.745], ["O", 0.6998, 0.7887, 0.9023], ["Pr", 0.6881, 0.7903, 0.8541], ["O", 0.6474, 0.8284, 0.6111], ["O", 0.2036, 0.8351, 0.7177], ["O", 0.0912, 0.4266, 0.8319], ["O", 0.0037, 0.4874, 0.9635], ["O", 0.1802, 0.0796, 0.6874], ["Pr", 0.2682, 0.2376, 0.6399], ["O", 0.351, 0.1484, 0.6099], ["O", 0.3257, 0.6563, 0.9637], ["N", 0.8394, 0.4978, 0.8053], ["O", 0.9145, 0.8178, 0.8389], ["Pr", 0.5414, 0.526, 0.7047], ["O", 0.6557, 0.7625, 0.6738], ["Pr", 0.1749, 0.3028, 0.8052], ["Pr", 0.4698, 0.6518, 0.7811], ["O", 0.4096, 0.4583, 0.9077], ["O", 0.6295, 0.5481, 0.8575], ["Pr", 0.2498, 0.6428, 0.7126], ["Pr", 0.2907, 0.8481, 0.6411], ["Pr", 0.3745, 0.0754, 0.711], ["Pr", 0.4567, 0.6353, 0.6408], ["O", 0.8519, 0.6804, 0.9636], ["Pr", 0.6631, 0.1441, 0.6442], ["Pr", 0.1419, 0.9567, 0.8658], ["Pr", 0.7589, 0.5214, 0.6377], ["O", 0.0307, 0.0125, 0.9685], ["O", 0.4545, 0.7491, 0.8252], ["O", 0.687, 0.8372, 0.9652], ["O", 0.1662, 0.2034, 0.8504], ["O", 0.2416, 0.4854, 0.7676], ["O", 0.4888, 0.9863, 0.6109], ["Pr", 0.7921, 0.2484, 0.8163], ["O", 0.4803, 0.679, 0.7264], ["O", 0.6653, 0.316, 0.6109], ["O", 0.0349, 0.4178, 0.7187], ["O", 0.6846, 0.0616, 0.9086], ["O", 0.319, 0.6805, 0.61], ["O", 0.7823, 0.2929, 0.8641], ["Pr", 0.3283, 0.0579, 0.937], ["O", 0.1316, 0.4965, 0.8996], ["O", 0.4958, 0.9984, 0.9633], ["O", 0.8777, 0.1078, 0.6754], ["Pr", 0.4106, 0.3546, 0.8673], ["O", 0.0403, 0.0321, 0.6108], ["Pr", 0.6074, 0.4081, 0.7825], ["Pr", 0.0045, 0.2792, 0.8749], ["Pr", 0.2524, 0.6725, 0.8601], ["O", 0.5531, 0.3359, 0.7306], ["O", 0.3241, 0.9282, 0.8425], ["Pr", 0.2322, 0.413, 0.94], ["O", 0.844, 0.1583, 0.613], ["O", 0.5566, 0.1862, 0.8014], ["O", 0.2282, 0.6334, 0.666], ["O", 0.4771, 0.5059, 0.9666], ["O", 0.1479, 0.8312, 0.6087], ["O", 0.3807, 0.843, 0.8961], ["Pr", 0.058, 0.6791, 0.9276], ["Pr", 0.0382, 0.4069, 0.6462], ["N", 0.5011, 0.4805, 0.6161], ["Pr", 0.4102, 0.9284, 0.7992], ["Pr", 0.9454, 0.7399, 0.7944], ["O", 0.0613, 0.2078, 0.9144]]}, "structure_after_r2scan": {"lattice_angstrom": [[9.228, 5.328, 0.0], [-9.228, 5.328, 0.0], [0.0, 0.0, 47.559]], "sites_fractional": [["Si", 0.9963, 0.5046, 0.5767], ["Si", 0.1637, 0.8354, 0.5758], ["Si", 0.0064, 0.0046, 0.5765], ["Si", 0.1724, 0.3373, 0.5773], ["Si", 0.3292, 0.6665, 0.5749], ["Si", 0.3402, 0.164, 0.5755], ["Si", 0.5089, 0.4946, 0.5784], ["Si", 0.6585, 0.8288, 0.5759], ["Si", 0.4952, 0.9945, 0.5758], ["Si", 0.6642, 0.3239, 0.5759], ["Si", 0.8359, 0.677, 0.5758], ["Si", 0.8366, 0.165, 0.5776], ["C", 0.1629, 0.6669, 0.5627], ["C", 0.3325, 0.9971, 0.562], ["C", 0.1718, 0.1704, 0.5637], ["C", 0.3385, 0.5011, 0.5643], ["C", 0.4966, 0.8311, 0.5621], ["C", 0.5023, 0.3299, 0.5624], ["C", 0.6659, 0.6667, 0.563], ["C", 0.8333, 0.9975, 0.5644], ["C", 0.6679, 0.1607, 0.5633], ["C", 0.8294, 0.5014, 0.564], ["C", 0.0014, 0.8379, 0.5622], ["C", 0.0019, 0.3359, 0.5648], ["Si", 0.1657, 0.6667, 0.5232], ["Si", 0.3332, 0.9994, 0.523], ["Si", 0.1678, 0.1675, 0.5236], ["Si", 0.3348, 0.5, 0.5239], ["Si", 0.4994, 0.8329, 0.5229], ["Si", 0.5004, 0.333, 0.5233], ["Si", 0.6661, 0.6663, 0.5235], ["Si", 0.8331, 0.9992, 0.5239], ["Si", 0.6668, 0.1651, 0.5235], ["Si", 0.8322, 0.5004, 0.5237], ["Si", 0.0002, 0.8343, 0.523], ["Si", 0.0004, 0.334, 0.5241], ["C", 0.1667, 0.5, 0.5102], ["C", 0.3333, 0.8333, 0.5102], ["C", 0.1667, 1.0, 0.5102], ["C", 0.3333, 0.3333, 0.5102], ["C", 0.5, 0.6667, 0.5102], ["C", 0.5, 0.1667, 0.5102], ["C", 0.6667, 0.5, 0.5102], ["C", 0.8333, 0.8333, 0.5102], ["C", 0.6667, 1.0, 0.5102], ["C", 0.8333, 0.3333, 0.5102], ["C", 0.0, 0.6667, 0.5102], ["C", 0.0, 0.1667, 0.5102], ["Si", 0.1667, 0.5, 0.4703], ["Si", 0.3333, 0.8333, 0.4703], ["Si", 0.1667, 1.0, 0.4703], ["Si", 0.3333, 0.3333, 0.4703], ["Si", 0.5, 0.6667, 0.4703], ["Si", 0.5, 0.1667, 0.4703], ["Si", 0.6667, 0.5, 0.4703], ["Si", 0.8333, 0.8333, 0.4703], ["Si", 0.6667, 1.0, 0.4703], ["Si", 0.8333, 0.3333, 0.4703], ["Si", 0.0, 0.6667, 0.4703], ["Si", 0.0, 0.1667, 0.4703], ["C", 0.1667, 0.6667, 0.4571], ["C", 0.3333, 0.0, 0.4571], ["C", 0.1667, 0.1667, 0.4571], ["C", 0.3333, 0.5, 0.4571], ["C", 0.5, 0.8333, 0.4571], ["C", 0.5, 0.3333, 0.4571], ["C", 0.6667, 0.6667, 0.4571], ["C", 0.8333, 0.0, 0.4571], ["C", 0.6667, 0.1667, 0.4571], ["C", 0.8333, 0.5, 0.4571], ["C", 0.0, 0.8333, 0.4571], ["C", 0.0, 0.3333, 0.4571], ["Si", 0.1667, 0.6667, 0.4174], ["Si", 0.3333, 0.0, 0.4174], ["Si", 0.1667, 0.1667, 0.4174], ["Si", 0.3333, 0.5, 0.4174], ["Si", 0.5, 0.8333, 0.4174], ["Si", 0.5, 0.3333, 0.4174], ["Si", 0.6667, 0.6667, 0.4174], ["Si", 0.8333, 0.0, 0.4174], ["Si", 0.6667, 0.1667, 0.4174], ["Si", 0.8333, 0.5, 0.4174], ["Si", 0.0, 0.8333, 0.4174], ["Si", 0.0, 0.3333, 0.4174], ["C", 1.0, 0.5, 0.4043], ["C", 0.1667, 0.8333, 0.4043], ["C", 0.0, 0.0, 0.4043], ["C", 0.1667, 0.3333, 0.4043], ["C", 0.3333, 0.6667, 0.4043], ["C", 0.3333, 0.1667, 0.4043], ["C", 0.5, 0.5, 0.4043], ["C", 0.6667, 0.8333, 0.4043], ["C", 0.5, 1.0, 0.4043], ["C", 0.6667, 0.3333, 0.4043], ["C", 0.8333, 0.6667, 0.4043], ["C", 0.8333, 0.1667, 0.4043], ["Si", 1.0, 0.5, 0.3645], ["Si", 0.1667, 0.8333, 0.3645], ["Si", 0.0, 0.0, 0.3645], ["Si", 0.1667, 0.3333, 0.3645], ["Si", 0.3333, 0.6667, 0.3645], ["Si", 0.3333, 0.1667, 0.3645], ["Si", 0.5, 0.5, 0.3645], ["Si", 0.6667, 0.8333, 0.3645], ["Si", 0.5, 1.0, 0.3645], ["Si", 0.6667, 0.3333, 0.3645], ["Si", 0.8333, 0.6667, 0.3645], ["Si", 0.8333, 0.1667, 0.3645], ["C", 0.1667, 0.6667, 0.3512], ["C", 0.3333, 0.0, 0.3512], ["C", 0.1667, 0.1667, 0.3512], ["C", 0.3333, 0.5, 0.3512], ["C", 0.5, 0.8333, 0.3512], ["C", 0.5, 0.3333, 0.3512], ["C", 0.6667, 0.6667, 0.3512], ["C", 0.8333, 0.0, 0.3512], ["C", 0.6667, 0.1667, 0.3512], ["C", 0.8333, 0.5, 0.3512], ["C", 0.0, 0.8333, 0.3512], ["C", 0.0, 0.3333, 0.3512], ["H", 0.1667, 0.6667, 0.3287], ["H", 0.3333, 0.0, 0.3287], ["H", 0.1667, 0.1667, 0.3287], ["H", 0.3333, 0.5, 0.3287], ["H", 0.5, 0.8333, 0.3287], ["H", 0.5, 0.3333, 0.3287], ["H", 0.6667, 0.6667, 0.3287], ["H", 0.8333, 0.0, 0.3287], ["H", 0.6667, 0.1667, 0.3287], ["H", 0.8333, 0.5, 0.3287], ["H", 0.0, 0.8333, 0.3287], ["H", 0.0, 0.3333, 0.3287], ["Si", 0.9971, 0.4983, 0.9984], ["Si", 0.1665, 0.8329, 0.9992], ["Si", 0.005, 0.9992, 0.0012], ["Si", 0.1637, 0.3321, 0.0104], ["Si", 0.3284, 0.666, 0.9982], ["Si", 0.3333, 0.1845, 0.0007], ["Si", 0.4995, 0.504, 0.0007], ["Si", 0.6725, 0.8344, 0.9996], ["Si", 0.4996, 0.0026, 0.9968], ["Si", 0.6602, 0.3346, 0.9971], ["Si", 0.8382, 0.6686, 0.9984], ["Si", 0.8372, 0.1619, 0.9993], ["C", 0.1648, 0.6655, 0.0124], ["C", 0.3337, 0.0074, 0.0108], ["C", 0.1645, 0.1668, 0.0161], ["C", 0.331, 0.5021, 0.0137], ["C", 0.4994, 0.8335, 0.0109], ["C", 0.5012, 0.3395, 0.0141], ["C", 0.6696, 0.6678, 0.0128], ["C", 0.8364, 0.999, 0.0137], ["C", 0.668, 0.1668, 0.0109], ["C", 0.8323, 0.4992, 0.0119], ["C", 0.0017, 0.832, 0.0136], ["C", 0.9972, 0.3335, 0.0136], ["Si", 0.1658, 0.6667, 0.0523], ["Si", 0.334, 0.0019, 0.0518], ["Si", 0.1661, 0.1655, 0.055], ["Si", 0.3336, 0.5011, 0.0541], ["Si", 0.4997, 0.8339, 0.0517], ["Si", 0.5013, 0.3345, 0.053], ["Si", 0.6682, 0.6666, 0.0525], ["Si", 0.8331, 0.9991, 0.0529], ["Si", 0.6663, 0.1661, 0.0515], ["Si", 0.833, 0.5002, 0.0519], ["Si", 0.9995, 0.8319, 0.0528], ["Si", 0.9983, 0.3334, 0.054], ["C", 0.1667, 0.5, 0.0661], ["C", 0.3333, 0.8333, 0.0661], ["C", 0.1667, 1.0, 0.0661], ["C", 0.3333, 0.3333, 0.0661], ["C", 0.5, 0.6667, 0.0661], ["C", 0.5, 0.1667, 0.0661], ["C", 0.6667, 0.5, 0.0661], ["C", 0.8333, 0.8333, 0.0661], ["C", 0.6667, 1.0, 0.0661], ["C", 0.8333, 0.3333, 0.0661], ["C", 0.0, 0.6667, 0.0661], ["C", 0.0, 0.1667, 0.0661], ["Si", 0.1667, 0.5, 0.1059], ["Si", 0.3333, 0.8333, 0.1059], ["Si", 0.1667, 1.0, 0.1059], ["Si", 0.3333, 0.3333, 0.1059], ["Si", 0.5, 0.6667, 0.1059], ["Si", 0.5, 0.1667, 0.1059], ["Si", 0.6667, 0.5, 0.1059], ["Si", 0.8333, 0.8333, 0.1059], ["Si", 0.6667, 1.0, 0.1059], ["Si", 0.8333, 0.3333, 0.1059], ["Si", 0.0, 0.6667, 0.1059], ["Si", 0.0, 0.1667, 0.1059], ["C", 0.1667, 0.6667, 0.1191], ["C", 0.3333, 0.0, 0.1191], ["C", 0.1667, 0.1667, 0.1191], ["C", 0.3333, 0.5, 0.1191], ["C", 0.5, 0.8333, 0.1191], ["C", 0.5, 0.3333, 0.1191], ["C", 0.6667, 0.6667, 0.1191], ["C", 0.8333, 0.0, 0.1191], ["C", 0.6667, 0.1667, 0.1191], ["C", 0.8333, 0.5, 0.1191], ["C", 0.0, 0.8333, 0.1191], ["C", 0.0, 0.3333, 0.1191], ["Si", 0.1667, 0.6667, 0.1588], ["Si", 0.3333, 0.0, 0.1588], ["Si", 0.1667, 0.1667, 0.1588], ["Si", 0.3333, 0.5, 0.1588], ["Si", 0.5, 0.8333, 0.1588], ["Si", 0.5, 0.3333, 0.1588], ["Si", 0.6667, 0.6667, 0.1588], ["Si", 0.8333, 0.0, 0.1588], ["Si", 0.6667, 0.1667, 0.1588], ["Si", 0.8333, 0.5, 0.1588], ["Si", 0.0, 0.8333, 0.1588], ["Si", 0.0, 0.3333, 0.1588], ["C", 1.0, 0.5, 0.1719], ["C", 0.1667, 0.8333, 0.1719], ["C", 0.0, 0.0, 0.1719], ["C", 0.1667, 0.3333, 0.1719], ["C", 0.3333, 0.6667, 0.1719], ["C", 0.3333, 0.1667, 0.1719], ["C", 0.5, 0.5, 0.1719], ["C", 0.6667, 0.8333, 0.1719], ["C", 0.5, 1.0, 0.1719], ["C", 0.6667, 0.3333, 0.1719], ["C", 0.8333, 0.6667, 0.1719], ["C", 0.8333, 0.1667, 0.1719], ["Si", 1.0, 0.5, 0.2118], ["Si", 0.1667, 0.8333, 0.2118], ["Si", 0.0, 0.0, 0.2118], ["Si", 0.1667, 0.3333, 0.2118], ["Si", 0.3333, 0.6667, 0.2118], ["Si", 0.3333, 0.1667, 0.2118], ["Si", 0.5, 0.5, 0.2118], ["Si", 0.6667, 0.8333, 0.2118], ["Si", 0.5, 1.0, 0.2118], ["Si", 0.6667, 0.3333, 0.2118], ["Si", 0.8333, 0.6667, 0.2118], ["Si", 0.8333, 0.1667, 0.2118], ["C", 0.1667, 0.6667, 0.225], ["C", 0.3333, 0.0, 0.225], ["C", 0.1667, 0.1667, 0.225], ["C", 0.3333, 0.5, 0.225], ["C", 0.5, 0.8333, 0.225], ["C", 0.5, 0.3333, 0.225], ["C", 0.6667, 0.6667, 0.225], ["C", 0.8333, 0.0, 0.225], ["C", 0.6667, 0.1667, 0.225], ["C", 0.8333, 0.5, 0.225], ["C", 0.0, 0.8333, 0.225], ["C", 0.0, 0.3333, 0.225], ["H", 0.1667, 0.6667, 0.2475], ["H", 0.3333, 0.0, 0.2475], ["H", 0.1667, 0.1667, 0.2475], ["H", 0.3333, 0.5, 0.2475], ["H", 0.5, 0.8333, 0.2475], ["H", 0.5, 0.3333, 0.2475], ["H", 0.6667, 0.6667, 0.2475], ["H", 0.8333, 0.0, 0.2475], ["H", 0.6667, 0.1667, 0.2475], ["H", 0.8333, 0.5, 0.2475], ["H", 0.0, 0.8333, 0.2475], ["H", 0.0, 0.3333, 0.2475], ["O", 0.8456, 0.7066, 0.6102], ["Pr", 0.823, 0.8812, 0.6379], ["O", 0.155, 0.7531, 0.7914], ["O", 0.1723, 0.8258, 0.965], ["O", 0.7132, 0.696, 0.7814], ["O", 0.3896, 0.1272, 0.8934], ["N", 0.8694, 0.9411, 0.7303], ["Pr", 0.5159, 0.8169, 0.9348], ["O", 0.6568, 0.9851, 0.8358], ["Pr", 0.7889, 0.3682, 0.7096], ["N", 0.6382, 0.3345, 0.9619], ["O", 0.982, 0.5151, 0.6113], ["O", 0.0518, 0.6907, 0.8728], ["O", 0.8658, 0.1623, 0.9656], ["Pr", 0.6472, 0.5437, 0.9349], ["Pr", 0.9466, 0.7614, 0.7178], ["O", 0.5587, 0.8819, 0.7629], ["Pr", 0.5481, 0.042, 0.8753], ["N", 0.4813, 0.9714, 0.6819], ["O", 0.183, 0.3447, 0.6128], ["Pr", 0.7848, 0.9458, 0.7748], ["O", 0.0783, 0.8988, 0.9138], ["O", 0.3147, 0.2248, 0.9681], ["Pr", 0.0175, 0.1473, 0.705], ["Pr", 0.0339, 0.5199, 0.7764], ["O", 0.7792, 0.5751, 0.6904], ["Pr", 0.7783, 0.2775, 0.9369], ["Pr", 0.8925, 0.9749, 0.9323], ["O", 0.94, 0.1835, 0.7897], ["O", 0.327, 0.3794, 0.6741], ["O", 0.8129, 0.4912, 0.9117], ["Pr", 0.8134, 0.5157, 0.8631], ["O", 0.4159, 0.3879, 0.7917], ["N", 0.8066, 0.3422, 0.664], ["Pr", 0.6242, 0.874, 0.7046], ["O", 0.8792, 0.5623, 0.7475], ["O", 0.6995, 0.7682, 0.9067], ["Pr", 0.6472, 0.7595, 0.8598], ["O", 0.6364, 0.8198, 0.6108], ["O", 0.1792, 0.7896, 0.7203], ["O", 0.0874, 0.4165, 0.8354], ["O", 0.9949, 0.4781, 0.964], ["O", 0.1537, 0.0368, 0.6865], ["Pr", 0.2266, 0.1825, 0.6391], ["O", 0.3564, 0.1544, 0.6094], ["O", 0.3166, 0.6489, 0.9637], ["N", 0.8316, 0.4789, 0.8096], ["O", 0.8833, 0.8073, 0.8445], ["Pr", 0.5257, 0.49, 0.7015], ["O", 0.6198, 0.712, 0.6718], ["Pr", 0.174, 0.3028, 0.8068], ["Pr", 0.4594, 0.6207, 0.7775], ["O", 0.4091, 0.4636, 0.9114], ["O", 0.5961, 0.5169, 0.8593], ["Pr", 0.2223, 0.5928, 0.7128], ["Pr", 0.2919, 0.8208, 0.6403], ["Pr", 0.3507, 0.0338, 0.7101], ["Pr", 0.4293, 0.585, 0.6379], ["O", 0.8505, 0.6758, 0.9638], ["Pr", 0.6593, 0.1193, 0.6425], ["Pr", 0.1269, 0.9374, 0.8675], ["Pr", 0.7493, 0.4992, 0.636], ["O", 0.0396, 0.0111, 0.9683], ["O", 0.4167, 0.6962, 0.8217], ["O", 0.6929, 0.8401, 0.9655], ["O", 0.1631, 0.1899, 0.8508], ["O", 0.2172, 0.478, 0.7682], ["O", 0.4814, 0.9775, 0.6102], ["Pr", 0.787, 0.2265, 0.8187], ["O", 0.457, 0.6331, 0.7249], ["O", 0.6644, 0.299, 0.6099], ["O", 0.0117, 0.3695, 0.7177], ["O", 0.7061, 0.0506, 0.9111], ["O", 0.316, 0.6688, 0.6093], ["O", 0.7755, 0.2761, 0.8661], ["Pr", 0.2904, 0.0462, 0.9408], ["O", 0.1247, 0.4873, 0.9025], ["O", 0.4897, 0.9959, 0.9618], ["O", 0.8326, 0.0506, 0.6734], ["Pr", 0.3838, 0.3229, 0.8753], ["O", 0.022, 0.0217, 0.6114], ["Pr", 0.6134, 0.3803, 0.7774], ["Pr", 0.0041, 0.2765, 0.8783], ["Pr", 0.2386, 0.6562, 0.8595], ["O", 0.5395, 0.2942, 0.7272], ["O", 0.3201, 0.9153, 0.8464], ["Pr", 0.2329, 0.4032, 0.9425], ["O", 0.8492, 0.1629, 0.6125], ["O", 0.572, 0.1637, 0.7952], ["O", 0.2098, 0.5966, 0.6659], ["O", 0.4791, 0.5172, 0.9674], ["O", 0.154, 0.8412, 0.6098], ["O", 0.4272, 0.7999, 0.8897], ["Pr", 0.0404, 0.6594, 0.9286], ["Pr", 0.0236, 0.3881, 0.6424], ["N", 0.5307, 0.4834, 0.6139], ["Pr", 0.4152, 0.9074, 0.8031], ["Pr", 0.9187, 0.7225, 0.8024], ["O", 0.0897, 0.1963, 0.9135]]}, "definitions": "The barrier for holes is the channel's valence edge less the insulator's, and that for electrons is the insulator's conduction edge less the channel's. By our own rule, the glass's valence edge passes over one filled level for every 20 anions, which in oxides usually puts it 0.2 to 0.7 eV under the highest, and with nitrogen can put it further. Its conduction edge passes over up to as many empty levels that are spread over fewer than ten atoms.", "run_times": ["r²SCAN and HSE06 on the channel's crystal in our DFT code (8 atoms): 8 s on 16 vCPUs (Intel Xeon).", "melt, quench and vibrations of the glass with PET-MAD, 6 runs (92 atoms): 1,546 to 1,641 s each on 4 vCPUs (AMD EPYC).", "r²SCAN relaxation of the glass in our DFT code, 6 runs (92 atoms): 495 to 976 s each on 16 vCPUs (Intel Xeon).", "levels of the glass in our DFT code, once with HSE06 and twice with dielectric-dependent PBE0, 6 runs (92 atoms): 332 to 508 s each on 16 vCPUs (AMD EPYC, Intel Xeon).", "melt and quench of the insulator on the channel with PET-MAD, 10 runs (267 atoms): 867 to 1,894 s each on 16 vCPUs (AMD EPYC, Intel Xeon).", "r²SCAN relaxation of the stack in our DFT code, 10 runs (363 atoms): 298 to 658 s each on 16 vCPUs (AMD EPYC, Intel Xeon)."]}